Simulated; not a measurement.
{"formula": "K2U3O8(IO3)4", "space_group": "P-1", "property": "relaxed structure and formation energy", "method": {"name": "r²SCAN", "program": "dft", "known_error": "On compounds of Pa to Cm in our tests, with or without rVV10, it missed over 50 measured formation enthalpies by 0.07 to 0.08 eV per atom and 147 volumes by 2.2% on average."}, "notes": ["The values with spin–orbit coupling rest on a further run, with no atom moved. All the others leave it out. With Pa to Cm we haven't tested the coupling's effect on the formation energy against measurement, and it can differ much between functionals and between programs.", "The hull is built from a list of measured and predicted phases of these elements, in the same method. Most of those were relaxed by a learned potential and then loosely by DFT, which in a few left the potential's cell as it was.", "In our tests the cohesive energies of Th to Cm missed by up to 1 eV per atom.", "A label such as U1 counts that element's sites, in the structure's order.", "The formation energy is relative to bcc K, α-U, solid I₂ and O₂ molecules.", "Our list of phases has no other structure of this formula, so none was compared.", "Uranium has no stable isotope, so this crystal is radioactive.", "Where empty 5f levels set the gap, that in r²SCAN can be far narrower than a hybrid functional's, and we haven't tested it against measurement.", "With spin–orbit coupling a gap in r²SCAN is usually too narrow, so it needn't be nearer the real one than the gap without."], "structure": {"cell": {"a": 7.058, "b": 7.879, "c": 9.078, "alpha": 92.89, "beta": 105.37, "gamma": 91.31}, "sites": [["K", "2i", 0.25, 0.603, 0.8376], ["U", "1a", 0, 0, 0], ["U", "2i", 0.4503, 0.0843, 0.8074], ["I", "2i", 0.123, 0.797, 0.3786], ["I", "2i", 0.2923, 0.3471, 0.4357], ["O", "2i", 0.0432, 0.2832, 0.4405], ["O", "2i", 0.0472, 0.2149, 0.0816], ["O", "2i", 0.0855, 0.5919, 0.2798], ["O", "2i", 0.1077, 0.1052, 0.7099], ["O", "2i", 0.2267, 0.9044, 0.2361], ["O", "2i", 0.3088, 0.9858, 0.9856], ["O", "2i", 0.347, 0.5283, 0.5719], ["O", "2i", 0.4269, 0.1878, 0.558], ["O", "2i", 0.4282, 0.8692, 0.7246], ["O", "2i", 0.4697, 0.302, 0.8857]], "relaxed_in": "r²SCAN", "before_relaxation": {"source": "a measured one from the Crystallography Open Database", "space_group": "P-1", "cell": {"a": 7.037, "b": 7.773, "c": 8.985, "alpha": 93.39, "beta": 105.67, "gamma": 91.34}, "sites": [["K", "2i", 0.2471, 0.6006, 0.838], ["U", "1a", 0, 0, 0], ["U", "2i", 0.4493, 0.0826, 0.8074], ["I", "2i", 0.1257, 0.8007, 0.3786], ["I", "2i", 0.2919, 0.3443, 0.4348], ["O", "2i", 0.0436, 0.2813, 0.4365], ["O", "2i", 0.05, 0.2184, 0.0792], ["O", "2i", 0.0885, 0.5934, 0.2781], ["O", "2i", 0.1046, 0.1013, 0.7083], ["O", "2i", 0.2285, 0.9107, 0.2379], ["O", "2i", 0.3079, 0.983, 0.984], ["O", "2i", 0.3461, 0.5278, 0.5716], ["O", "2i", 0.4256, 0.1831, 0.556], ["O", "2i", 0.4279, 0.8651, 0.7232], ["O", "2i", 0.4681, 0.3023, 0.8854]]}}, "values": {"formation_energy_eV_per_atom": -1.786, "energy_above_hull_meV_per_atom": 0, "cohesive_energy_eV_per_atom": 4.54, "band_gap_eV": 2.36, "gap_is_direct": true, "least_direct_gap_eV": 2.36, "density_g_per_cm3": 5.54, "volume_Å3_per_atom": 16.75, "magnetic_order": "none", "formation_energy_with_spin_orbit_eV_per_atom": -1.789, "band_gap_with_spin_orbit_eV": 1.91, "least_direct_gap_with_spin_orbit_eV": 2.01, "dimensions_of_bonding": 3, "is_polar": false, "nearest_neighbours_Å": {"I–O": 1.79, "U–O": 1.8, "K–O": 2.72}, "neighbours": {"K": "8 O at 2.72 to 3.21 Å", "U1": "6 O (2 at 1.80, 2 at 2.22 and 2 at 2.47 Å, the nearest two 180° apart) [2 more O at 3.07 Å]", "U2": "7 O (2 at 1.81 and 5 at 2.27 to 2.42 Å, the nearest two 179° apart) [distorted UO₇ pentagonal bipyramid]", "I1": "4 O (3 at 1.79 to 1.87 and 1 at 2.36 Å) [IO₃ trigonal pyramid]", "I2": "3 O (1 at 1.81 and 2 at 1.83 Å) [IO₃ trigonal pyramid]", "O1": "2 I at 1.83 and 2.36 Å (139° apart) and 1 K at 3.00 Å", "O2 and O9": "1 U at 1.80 to 1.81 Å and 1 K at 2.79 to 2.80 Å", "O3 and O7": "1 I at 1.79 to 1.81 Å and 1 K at 2.72 to 2.73 Å", "O4 and O8": "1 I at 1.82 to 1.83 Å and 1 U at 2.36 to 2.41 Å", "O5": "1 I at 1.87 Å and 2 U at 2.42 and 2.47 Å", "O6": "3 U (1 at 2.22, 1 at 2.27 and 1 at 2.28 Å) and 1 K at 3.21 Å", "O10": "1 U at 1.81 Å and 2 K at 2.81 and 2.85 Å"}, "shortest_distances_of_other_pairs_Å": {"U–U": 3.7}, "lowest_mixture_of_other_formulas": [{"formula": "KUO2(IO3)3", "space_group": "Pbca", "share_of_atoms": 0.736, "formation_energy_eV_per_atom": -1.267, "structure_is_from": "the Materials Project"}, {"formula": "UO3", "space_group": "I4/mmm", "share_of_atoms": 0.138, "formation_energy_eV_per_atom": -3.24, "structure_is_from": "our own calculations"}, {"formula": "K2U2O7", "space_group": "P2_1", "share_of_atoms": 0.126, "formation_energy_eV_per_atom": -3.075, "structure_is_from": "the Materials Project"}], "energy_above_that_mixture_meV_per_atom": -18}, "measured": ["Measured at an unlisted temperature: a = 7.037 Å, b = 7.773 Å, c = 8.985 Å, α = 93.39°, β = 105.67° and γ = 91.34° (Bean et al., Inorganic Chemistry, 2001; COD 4320034). The relaxed volume is 2.9% larger. In the measured cell, the relaxed fractional coordinates put every atom within 0.06 Å of its measured place.", "Measured: volume 16.28 Å³/atom (293 K, diffraction)."], "notes_on_the_results": {"notes": ["DFT reaches this structure both by itself and after a learned potential has taken the relaxation's first steps. No distortion of lower symmetry was looked for, except any that an order of spins or orbitals brings, so the crystal may be unstable against one.", "Through its 6 O, U1 shares edges with 2 U, and corners with 2 U (U–O–U 130°) and 2 I. Through its 7 O, U2 shares edges with 2 U, and corners with 1 U and 3 I. Through its 4 O, I1 shares corners with 3 U and 1 I (I–O–I 139°). Through its 3 O, I2 shares corners with 1 U and 1 I (I–O–I 139°). That count leaves out K.", "No moments survive from a start with parallel spins.", "The band gap is direct, at a point near k = (−0.01, 0.1, 0.21). The valence bands are as high at the zone-boundary point k = (0, 0, 0.5), to within 0.01 eV. The conduction bands are as low at the zone-boundary point k = (0, 0.5, 0), to within 0.01 eV. Here k is in the reciprocal axes of the conventional cell."]}, "run_times": {"relaxation_and_ground_state": ["The learned potential PET-OMat, first guess at the structure, which DFT may not use (29 atoms): 19 s on 4 vCPUs (AMD EPYC).", "r²SCAN single point, 3 runs (29 atoms): from 35 s (24 k-points, spin-polarised) to 59 s (90 k-points) on 16 vCPUs (AMD EPYC), summing to 2.4 min.", "r²SCAN single point (29 atoms, 18 k-points): 39 s on 4 vCPUs (AMD EPYC).", "r²SCAN relaxation, 2 runs (29 atoms): 71 s (18 k-points, 7 steps) and 2.9 min (24 k-points, 11 steps) on 16 vCPUs (AMD EPYC).", "r²SCAN single point with band energies, 2 runs (29 atoms, 24 k-points): 27 s (bands at 38 k-points) and 59 s (bands at 108 k-points) on 16 vCPUs (AMD EPYC).", "r²SCAN+SOC single point with band energies, 2 runs (29 atoms, 18 k-points): 3.3 min (bands at 13 k-points) and 74 min (with a search for the band edges over many further k-points) on 16 vCPUs (AMD EPYC).", "Together these used 23 vCPU-hours."]}}